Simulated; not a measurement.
{"formula": "Sr2Au7Ge", "space_group": "P-4m2", "property": "electric field gradients and quadrupole couplings", "method": {"name": "r²SCAN", "program": "dft", "known_error": "These runs use's own PAW data, which differ from the ground state's."}, "notes": ["The gradients are for atoms at rest. Vzz is the tensor's principal value of largest size. A coupling is the size of eQVzz/h, for the isotope's tabulated quadrupole moment Q (Stone, IAEA, INDC(NDS)-0833, 2021). A site's number counts its element's sites in the structure's order.", "Spin–orbit coupling is left out, which can move the gradients at and beside Au. In our tests it moved some heavy elements' by next to nothing, and Bi's in Bi₂Se₃ by over half."], "caution": "Some of these results are doubtful; see the notes after them.", "values": {"sites": {"Sr": {"Vzz_1e21_V_per_m2": 4.35, "asymmetry": 0.15, "isotope": "87Sr", "quadrupole_coupling_size_MHz": 32.1, "highest_NQR_line_MHz": 5.34}, "Au1": {"Vzz_1e21_V_per_m2": 11.2, "asymmetry": 0.0, "Vzz_axis": "along c", "isotope": "197Au", "quadrupole_coupling_size_MHz": 149, "highest_NQR_line_MHz": 74.3}, "Au2": {"Vzz_1e21_V_per_m2": 10.6, "asymmetry": 0.0, "Vzz_axis": "along c", "isotope": "197Au", "quadrupole_coupling_size_MHz": 140, "highest_NQR_line_MHz": 69.8}, "Au3": {"Vzz_1e21_V_per_m2": 1.06, "asymmetry": 0.0, "Vzz_axis": "along c", "isotope": "197Au", "quadrupole_coupling_size_MHz": 14.0, "highest_NQR_line_MHz": 6.99}, "Au4": {"Vzz_1e21_V_per_m2": -26.9, "asymmetry": 0.21, "Vzz_axis": "along c (towards a neighbouring Au)", "isotope": "197Au", "quadrupole_coupling_size_MHz": 356, "highest_NQR_line_MHz": 179}, "Au5": {"Vzz_1e21_V_per_m2": -29.6, "asymmetry": 0.0, "Vzz_axis": "along c (towards a neighbouring Au)", "isotope": "197Au", "quadrupole_coupling_size_MHz": 391, "highest_NQR_line_MHz": 195}, "Ge": {"Vzz_1e21_V_per_m2": -9.66, "asymmetry": 0.0, "isotope": "73Ge", "quadrupole_coupling_size_MHz": 45.8, "highest_NQR_line_MHz": 7.63}}}, "structure": {"cell": {"a": 4.212, "c": 12.646}, "sites": [["Sr", "2g", 0, 0.5, 0.25], ["Au", "1a", 0, 0, 0], ["Au", "1b", 0.5, 0.5, 0], ["Au", "1c", 0.5, 0.5, 0.5], ["Au", "2g", 0, 0.5, 0.6411], ["Au", "2g", 0, 0.5, 0.8526], ["Ge", "1d", 0, 0, 0.5]], "relaxed_in": "r²SCAN", "starting_structure": "a calculated one from the Alexandria database"}, "ground_state": {"method": "r²SCAN", "program": "dft", "energy_above_hull_meV_per_atom": 94, "magnetic_order": "none"}, "notes_on_the_results": {"notes": ["At Au3, a coarser mesh of k-points changes the gradient by 20%.", "By Löwdin's projections in the DFT code, Au1's d orbitals hold 9.77 electrons, and dxy + dx²−y² − (dxz + dyz)/2 − dz² is 0.00, with z along the axis of Vzz; Au4's d orbitals hold 9.67 electrons, and dxy + dx²−y² − (dxz + dyz)/2 − dz² is +0.02, with z along the axis of Vzz; Au5's d orbitals hold 9.72 electrons, and dxy + dx²−y² − (dxz + dyz)/2 − dz² is +0.03, with z along the axis of Vzz. These counts move charge from anions to cations, so they compare only between sites with like neighbours, and to about 0.03 electron. A positive imbalance makes Vzz more positive, but uneven p orbitals, which aren't counted, often outweigh it.", "The gradient at Au1, Au2, Au3, Au4 and Au5 is less sure than the known error says. Those of linear gold(I) were 11 to 38% too small, and those of square-planar gold(III) up to 1.9 mm/s off, most of all where the measured one is near zero.", "At Sr and Ge, a coarser mesh of k-points may change the gradient by up to a quarter, or by 0.04 × 10²¹ V/m² where it is small."]}, "run_times": {"this_property": ["r²SCAN single point with electric field gradients (10 atoms, 1,800 k-points): 3.6 min on 4 vCPUs (Intel Xeon).", "r²SCAN single point with electric field gradients on a coarser k-mesh as a check (10 atoms, 864 k-points): 2.4 min on 4 vCPUs (Intel Xeon).", "r²SCAN single point (10 atoms, 392 k-points): 64 s on 4 vCPUs (Intel Xeon).", "Together these used 28 vCPU-minutes."]}}